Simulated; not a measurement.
{"series": "The ions of CrCp₂₋ₙ(OH)ₙ, in the gas", "what_changes": "the number of Cp ligands that OH replaces, n", "about": "These values are gathered from the members' own records, and the series may have further members that aren't given here. A pair of members is compared in the methods that have both. The methods disagree on it if two put it in opposite orders, each by more than any stated margin, and it's otherwise too close to tell if one is within that margin. Signs are counted likewise. A percentage is null where the mean size is within the margin. Agreement between methods doesn't show that they're right.", "quantities": [{"quantity": "the vertical ionisation energy, in eV", "methods_and_checks": ["Single points in PySCF, in a triple-zeta basis with diffuse functions (quadruple zeta for CCSD(T)), on ωB97X-D3(BJ) structures, with a shared spin–orbit shift and, unless the value is vertical, zero-point energy. A member may never have been made. The check that follows covers only the members that are marked as within it. On 24 measured vertical ionisation energies of transition metals' compounds (d⁰ and d¹⁰ halides and oxides, metallocenes and two carbonyls), ωB97M-V is off by a mean of 0.22 eV (2.3%), which passes the limit of 5% that was set beforehand, as do its trends."], "members": [{"member": "CrCp2", "note": "It's within the check.", "ωB97M-V": 5.48, "PBE0-D3(BJ)": 5.36, "r²SCAN-D4": 5.48, "B2GP-PLYP-D3(BJ)": 5.41}, {"member": "CrCp(OH)", "ωB97M-V": 7.05, "PBE0-D3(BJ)": 6.91, "r²SCAN-D4": 6.65, "B2GP-PLYP-D3(BJ)": 6.84, "CCSD(T)": 6.93}, {"member": "Cr(OH)2", "ωB97M-V": 8.56, "PBE0-D3(BJ)": 8.52, "r²SCAN-D4": 8.31, "B2GP-PLYP-D3(BJ)": 8.53, "CCSD(T)": 8.59}], "agreement": {"margin": 0.05, "all methods": {"on_each_member's_sign": {"agree": 3, "disagree": 0}, "on_each_pair's_order": {"agree": 3, "disagree": 0}}, "PBE0-D3(BJ) against ωB97M-V": {"on_each_member's_sign": {"agree": 3, "disagree": 0}, "on_each_pair's_order": {"agree": 3, "disagree": 0}, "mean_difference": -0.1, "mean_absolute_difference_as_percent_of_the_mean_size": 1.4, "mean_absolute_difference_in_changes_between_members_as_percent_of_their_mean_size": 3.2}, "r²SCAN-D4 against ωB97M-V": {"on_each_member's_sign": {"agree": 3, "disagree": 0}, "on_each_pair's_order": {"agree": 3, "disagree": 0}, "mean_difference": -0.217, "mean_absolute_difference_as_percent_of_the_mean_size": 3.1, "mean_absolute_difference_in_changes_between_members_as_percent_of_their_mean_size": 13.0}, "B2GP-PLYP-D3(BJ) against ωB97M-V": {"on_each_member's_sign": {"agree": 3, "disagree": 0}, "on_each_pair's_order": {"agree": 3, "disagree": 0}, "mean_difference": -0.103, "mean_absolute_difference_as_percent_of_the_mean_size": 1.5, "mean_absolute_difference_in_changes_between_members_as_percent_of_their_mean_size": 5.8}, "CCSD(T) against ωB97M-V": {"on_each_member's_sign": {"agree": 2, "disagree": 0}, "on_each_pair's_order": {"agree": 1, "disagree": 0}, "mean_difference": -0.045, "mean_absolute_difference_as_percent_of_the_mean_size": 1.0, "mean_absolute_difference_in_changes_between_members_as_percent_of_their_mean_size": 9.9}}}, {"quantity": "the adiabatic ionisation energy, in eV", "methods_and_checks": ["Single points in PySCF, in a triple-zeta basis with diffuse functions (quadruple zeta for CCSD(T)), on ωB97X-D3(BJ) structures, with a shared spin–orbit shift and, unless the value is vertical, zero-point energy. A member may never have been made. Each ion has the lowest form that any start reached. Other isomers weren't searched for, and may lie lower. The check that follows covers only the members that are marked as within it. On 23 measured adiabatic ionisation energies of transition metals' compounds (small oxides, carbonyls, Cp compounds and three monofluorides), ωB97M-V is off by a mean of 0.22 eV (2.9%), which passes the limit of 5% that was set beforehand, as do its trends."], "members": [{"member": "CrCp2", "note": "It's within the check.", "ωB97M-V": 5.43, "PBE0-D3(BJ)": 5.31, "r²SCAN-D4": 5.43, "B2GP-PLYP-D3(BJ)": 5.36}, {"member": "CrCp(OH)", "ωB97M-V": 6.55, "PBE0-D3(BJ)": 6.44, "r²SCAN-D4": 6.23, "B2GP-PLYP-D3(BJ)": 6.39, "CCSD(T)": 6.41}, {"member": "Cr(OH)2", "ωB97M-V": 8.1, "PBE0-D3(BJ)": 8.05, "r²SCAN-D4": 7.82, "B2GP-PLYP-D3(BJ)": 8.04, "CCSD(T)": 8.0}], "agreement": {"margin": 0.05, "all methods": {"on_each_member's_sign": {"agree": 3, "disagree": 0}, "on_each_pair's_order": {"agree": 3, "disagree": 0}}, "PBE0-D3(BJ) against ωB97M-V": {"on_each_member's_sign": {"agree": 3, "disagree": 0}, "on_each_pair's_order": {"agree": 3, "disagree": 0}, "mean_difference": -0.0933, "mean_absolute_difference_as_percent_of_the_mean_size": 1.4, "mean_absolute_difference_in_changes_between_members_as_percent_of_their_mean_size": 2.6}, "r²SCAN-D4 against ωB97M-V": {"on_each_member's_sign": {"agree": 3, "disagree": 0}, "on_each_pair's_order": {"agree": 3, "disagree": 0}, "mean_difference": -0.2, "mean_absolute_difference_as_percent_of_the_mean_size": 3.0, "mean_absolute_difference_in_changes_between_members_as_percent_of_their_mean_size": 12.0}, "B2GP-PLYP-D3(BJ) against ωB97M-V": {"on_each_member's_sign": {"agree": 3, "disagree": 0}, "on_each_pair's_order": {"agree": 3, "disagree": 0}, "mean_difference": -0.0967, "mean_absolute_difference_as_percent_of_the_mean_size": 1.4, "mean_absolute_difference_in_changes_between_members_as_percent_of_their_mean_size": 3.7}, "CCSD(T) against ωB97M-V": {"on_each_member's_sign": {"agree": 2, "disagree": 0}, "on_each_pair's_order": {"agree": 1, "disagree": 0}, "mean_difference": -0.12, "mean_absolute_difference_as_percent_of_the_mean_size": 1.6, "mean_absolute_difference_in_changes_between_members_as_percent_of_their_mean_size": 2.6}}}, {"quantity": "the adiabatic electron affinity, in eV", "methods_and_checks": ["Single points in PySCF, in a triple-zeta basis with diffuse functions (quadruple zeta for CCSD(T)), on ωB97X-D3(BJ) structures, with a shared spin–orbit shift and, unless the value is vertical, zero-point energy. A member may never have been made. Each ion has the lowest form that any start reached. Other isomers weren't searched for, and may lie lower. The check that follows covers only the members that are marked as within it. On 36 measured adiabatic electron affinities of transition metals' compounds (mostly oxides and carbonyls, with only two halides), ωB97M-V is off by a mean of 0.20 eV (9.8%), which passes the limit of 12% that was set beforehand, as do its trends."], "members": [{"member": "CrCp2", "note": "The lowest form found of CrCp2⁻ doesn't hold its electron in ωB97M-V."}, {"member": "CrCp(OH)", "ωB97M-V": 0.53, "PBE0-D3(BJ)": 0.6, "r²SCAN-D4": 0.66, "B2GP-PLYP-D3(BJ)": 0.58, "CCSD(T)": 0.53}, {"member": "Cr(OH)2", "ωB97M-V": 0.83, "PBE0-D3(BJ)": 0.9, "r²SCAN-D4": 0.84, "B2GP-PLYP-D3(BJ)": 0.88, "CCSD(T)": 0.86}], "agreement": {"margin": 0.05, "all methods": {"on_each_member's_sign": {"agree": 2, "disagree": 0}, "on_each_pair's_order": {"agree": 1, "disagree": 0}}, "PBE0-D3(BJ) against ωB97M-V": {"on_each_member's_sign": {"agree": 2, "disagree": 0}, "on_each_pair's_order": {"agree": 1, "disagree": 0}, "mean_difference": 0.07, "mean_absolute_difference_as_percent_of_the_mean_size": 10.3, "mean_absolute_difference_in_changes_between_members_as_percent_of_their_mean_size": 0.0}, "r²SCAN-D4 against ωB97M-V": {"on_each_member's_sign": {"agree": 2, "disagree": 0}, "on_each_pair's_order": {"agree": 1, "disagree": 0}, "mean_difference": 0.07, "mean_absolute_difference_as_percent_of_the_mean_size": 10.3, "mean_absolute_difference_in_changes_between_members_as_percent_of_their_mean_size": 40.0}, "B2GP-PLYP-D3(BJ) against ωB97M-V": {"on_each_member's_sign": {"agree": 2, "disagree": 0}, "on_each_pair's_order": {"agree": 1, "disagree": 0}, "mean_difference": 0.05, "mean_absolute_difference_as_percent_of_the_mean_size": 7.4, "mean_absolute_difference_in_changes_between_members_as_percent_of_their_mean_size": 0.0}, "CCSD(T) against ωB97M-V": {"on_each_member's_sign": {"agree": 2, "disagree": 0}, "on_each_pair's_order": {"agree": 1, "disagree": 0}, "mean_difference": 0.015, "mean_absolute_difference_as_percent_of_the_mean_size": 2.2, "mean_absolute_difference_in_changes_between_members_as_percent_of_their_mean_size": 10.0}}}, {"quantity": "the peak of the total cross section for ionisation by electrons, in Å²", "methods_and_checks": ["The binary-encounter-Bethe (BEB) model, on PySCF's Hartree–Fock orbitals with its threshold moved to DFT's ionisation energy, or on G₀W₀'s levels from ωB97X-D3(BJ). Both have core potentials beyond Ne. On 1 measured peak cross section of a transition metal's compound, BEB on Hartree–Fock's levels is off by 0.30 Å² (2.0%), but that is too few to judge."], "members": [{"member": "CrCp2", "BEB on Hartree–Fock's levels": 25.0, "BEB on G₀W₀'s levels": 29.5}, {"member": "CrCp(OH)", "BEB on Hartree–Fock's levels": 15.6, "BEB on G₀W₀'s levels": 18.1}, {"member": "Cr(OH)2", "BEB on Hartree–Fock's levels": 7.05, "BEB on G₀W₀'s levels": 8.42}], "agreement": {"BEB on G₀W₀'s levels against BEB on Hartree–Fock's levels": {"on_each_member's_sign": {"agree": 3, "disagree": 0}, "on_each_pair's_order": {"agree": 3, "disagree": 0}, "mean_difference": 2.79, "mean_absolute_difference_as_percent_of_the_mean_size": 17.6, "mean_absolute_difference_in_changes_between_members_as_percent_of_their_mean_size": 17.4}}}, {"quantity": "the mean static electronic polarisability, in Å³", "methods_and_checks": ["ωB97M-V without its VV10 term, in PySCF, with all electrons in x2c-TZVPPall and diffuse functions. The polarisability is the electronic part alone, from the dipole in small static fields. The check that follows covers only the members that are marked as within it. On 16 measured polarisabilities (of hydrides, halides, three metallocenes and OsO4), ωB97M-V is off by a mean of 0.31 Å³ (3.6%), which passes the limit of 6% that was set beforehand, as do its trends."], "members": [{"member": "CrCp2", "ωB97M-V": 18.9}, {"member": "CrCp(OH)", "ωB97M-V": 12.8}, {"member": "Cr(OH)2", "ωB97M-V": 6.41}]}]}